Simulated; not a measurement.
{"formula": "CsSbBrF3", "space_group": "P-1", "property": "relaxed structure and formation energy", "method": {"name": "r²SCAN", "program": "dft", "known_error": "On oxides and halides in our tests, it missed measured formation enthalpies by 0.07 eV per atom and volumes by 1% on average. Its competing phases and elements may have used any of our builds. Put on one zero, their energies agreed within 0.13 meV per atom in nine of ten, but about one magnetic run in fifty ended in another state."}, "notes": ["A learned potential took the relaxation's first steps, and DFT finished it. No distortion of lower symmetry was looked for, except any that an order of spins or orbitals brings, so the crystal may be unstable against one.", "The values with spin–orbit coupling rest on a further run, with no atom moved. All the others leave it out.", "The hull is built from a list of measured and predicted phases of these elements, in the same method. Most of those were relaxed by a learned potential and then loosely by DFT, which in a few left the potential's cell as it was.", "A label such as F1 counts that element's sites, in the structure's order.", "The formation energy is relative to bcc Cs, rhombohedral Sb, solid Br₂ and F₂ molecules.", "Our list of phases has no other structure of this formula, so none was compared.", "The gap of a halide in r²SCAN is typically 25 to 35% too narrow, by our tests."], "values": {"formation_energy_eV_per_atom": -2.38, "energy_above_hull_meV_per_atom": 0, "cohesive_energy_eV_per_atom": 3.58, "band_gap_eV": 4.31, "gap_is_direct": false, "least_direct_gap_eV": 4.44, "density_g_per_cm3": 4.35, "volume_Å3_per_atom": 24.94, "magnetic_order": "none", "formation_energy_with_spin_orbit_eV_per_atom": -2.372, "band_gap_with_spin_orbit_eV": 4.22, "least_direct_gap_with_spin_orbit_eV": 4.35, "dimensions_of_bonding": 3, "is_polar": false, "nearest_neighbours_Å": {"Sb–F": 1.95, "Cs–F": 3.0, "Sb–Br": 3.07}, "neighbours": {"Cs": "7 F at 3.00 to 3.40 Å and 3 Br (1 at 3.70, 1 at 3.77 and 1 at 3.95 Å)", "Sb": "3 F (1 at 1.95, 1 at 1.96 and 1 at 1.98 Å) and 2 Br at 3.07 and 3.08 Å [1 more F at 2.91 Å]", "Br": "2 Sb at 3.07 and 3.08 Å (92° apart) and 3 Cs (1 at 3.70, 1 at 3.77 and 1 at 3.95 Å)", "F1": "1 Sb at 1.95 Å and 2 Cs at 3.12 and 3.40 Å", "F2": "1 Sb at 1.98 Å and 3 Cs (1 at 3.10, 1 at 3.23 and 1 at 3.26 Å)", "F3": "1 Sb at 1.96 Å and 2 Cs at 3.00 and 3.04 Å"}, "shortest_distances_of_other_pairs_Å": {"Sb–Sb": 3.9}, "lowest_mixture_of_other_formulas": [{"formula": "CsSbF4", "space_group": "Pbam", "share_of_atoms": 0.556, "formation_energy_eV_per_atom": -2.746, "structure_is_from": "the Materials Project"}, {"formula": "Cs3Sb2Br9", "space_group": "P-3m1", "share_of_atoms": 0.259, "formation_energy_eV_per_atom": -1.351, "structure_is_from": "the Materials Project"}, {"formula": "CsSb2F7", "space_group": "C2/c", "share_of_atoms": 0.185, "formation_energy_eV_per_atom": -2.66, "structure_is_from": "the Materials Project"}], "energy_above_that_mixture_meV_per_atom": -11}, "structure": {"cell": {"a": 4.614, "b": 8.044, "c": 9.257, "alpha": 111.65, "beta": 99.09, "gamma": 103.37}, "sites": [["Cs", "2i", 0.0094, 0.1801, 0.3453], ["Sb", "2i", 0.3217, 0.6484, 0.203], ["Br", "2i", 0.4441, 0.268, 0.0631], ["F", "2i", 0.2302, 0.2774, 0.7118], ["F", "2i", 0.3097, 0.6164, 0.4043], ["F", "2i", 0.3895, 0.9197, 0.3184]], "relaxed_in": "r²SCAN", "before_relaxation": {"source": "a calculated one from the Open Quantum Materials Database", "space_group": "P-1", "cell": {"a": 4.485, "b": 7.753, "c": 9.013, "alpha": 111.29, "beta": 99.32, "gamma": 103.02}, "sites": [["Cs", "2i", 0.0125, 0.1884, 0.3465], ["Sb", "2i", 0.3146, 0.6472, 0.1983], ["Br", "2i", 0.4416, 0.2595, 0.0622], ["F", "2i", 0.2154, 0.2783, 0.7146], ["F", "2i", 0.3144, 0.6125, 0.4084], ["F", "2i", 0.396, 0.9316, 0.3169]]}}, "notes_on_the_results": {"notes": ["Through its 2 Br and 3 F, Sb shares an edge with 1 Sb. That count leaves out Cs.", "The relaxed crystal is itself among the listed phases, one from OQMD.", "No moments survive from a start with parallel spins.", "The band gap is indirect, from the zone-boundary point k = (0, 0, 0.5) to the zone-boundary point k = (0, 0.5, −0.5). The least direct gap lies at a point near k = (0, 0.41, −0.45). Here k is in the reciprocal axes of the conventional cell."]}, "run_times": {"relaxation_and_ground_state": ["The learned potential PET-MAD, first guess at the structure, which DFT may not use (12 atoms): 17 s on 4 vCPUs (AMD EPYC).", "r²SCAN single point, 2 runs (12 atoms): 10 s (24 k-points) and 27 s (40 k-points, spin-polarised) on 4 vCPUs (Intel Xeon).", "r²SCAN single point (12 atoms, 160 k-points): 7 s on 16 vCPUs (AMD EPYC).", "r²SCAN relaxation (12 atoms, 40 k-points, 6 steps): 10 s on 16 vCPUs (Intel Xeon).", "r²SCAN single point with band energies, 2 runs (12 atoms, 45 k-points): 5 s (bands at 45 k-points) and 10 s (bands at 146 k-points) on 16 vCPUs.", "r²SCAN single point with band energies (12 atoms, 45 k-points, bands at 15 k-points): 22 s on 4 vCPUs (Intel Xeon).", "r²SCAN+SOC single point with band energies (12 atoms, 24 k-points, bands at 14 k-points): 15 s on 16 vCPUs (Intel Xeon).", "Together these used 18 vCPU-minutes."]}}